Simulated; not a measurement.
{"material": "amorphous SiO₂/largely crystalline HfO₂ with an oxide layer of 50% Ga and 50% Sc, at 3.6×10¹⁴ cations/cm²", "family": "thinner and thicker dipole layers between amorphous silica and largely crystalline hafnia", "design": {"dopant": "Sc", "codopant": "Ga", "share": 50, "cations": 4}, "added_cations_1e14_per_cm2": {"Ga": 1.81, "Sc": 1.81}, "method": "Learned potentials made this structure. NEP89 quenched the two films, and PET-MAD relaxed them, and then, with every mass set to 25 u, melted the middle of the stack at 5000 K, held it at 3200 K for 4.5 ps, cooled it to 1400 K in 9 ps and then to 100 K, and relaxed it. r²SCAN at 500 eV (PAW, Γ point, dipole correction) then relaxed it for up to 12 steps, towards 0.12 eV/Å. Atoms tagged 0 stayed where the potentials put them, and those tagged 2 moved as one body. The undoped stacks' and crystalline oxides' values were calculated beforehand in the DFT code, with the same PAW files. A threshold shift is the vacuum step of a blank, which is the same stack with a layer of HfO₂, less this stack's. The blank's layer has as many cations as this one. What HSE06 adds to the blank is taken from a blank with eight. No cell was tested for whether bonds still join the silica to the hafnia.", "check_against_measurements": "At this dose the method failed its check. With La, Al and Y, mean shifts from the blank were 0.165 V off, where predicting no shift gives 0.166, though the three came out in the measured order. From the stack with no layer, which wasn't the check's zero, they were 0.05 V off. The measured values were interpolated or scaled from other doses, and the other elements and quantities are unchecked at this one. No measured shift was compared for Ga. Measured with Sc alone, in other stacks: −0.05 V for a whole film of its oxide, with fixed charge taken out (Adachi et al., ECS Transactions 11(4), 157, 2007).", "limits": "There is no silicon channel, gate metal or fixed charge, and the layer was put at the interface by hand. The potentials have no explicit long-range electrostatics. PET-MAD's energies favour large dipoles more than r²SCAN's do, so it probably exaggerates differences between layers. The slab's free faces can set its gap. The melt's height is fixed by an assumed volume for each oxide, which the added thickness mostly repeats.", "note": "This is one small glass. Its step scatters from glass to glass by 0.6 to 1.2 V, depending on the layer, so only the mean of many is a prediction. A state's shares are as the DFT code divides it among the atoms, and another division would give other shares.", "zero_of_the_shifts": "The blank only adds HfO₂ to HfO₂, which should shift nothing, yet its vacuum step lies 0.21 ± 0.05 V from that of the stack with no layer, for an unknown cause. So the zero of these shifts is unsure by about that much, and those from the blank were mostly more negative than the measured ones. This layer's mean shift is negative from the blank and positive from the stack with no layer, so the calculation doesn't show which way it moves a threshold.", "threshold_shift_of_all_cells_V": {"mean": -0.055, "standard_error": 0.077, "cells": 127, "mean_from_the_stack_with_no_layer": 0.153}, "r2SCAN": {"vacuum_step_hafnia_less_silica_eV": -1.922, "slab_gap_eV": 3.769, "highest_filled_state_shares": {"O": 0.95, "Si": 0.0, "Hf": 0.02, "Sc": 0.01, "Ga": 0.02}, "lowest_empty_state_shares": {"O": 0.47, "Si": 0.01, "Hf": 0.37, "Sc": 0.04, "Ga": 0.12}, "threshold_shift_V": 0.043, "largest_force_left_eV_per_angstrom": 0.098, "dopants": {"Ga": {"effective_coordination_number": 4.51, "oxygen_bond_angstrom": 1.921, "share_of_its_oxygens_on_Si": 0.0, "share_of_its_oxygens_on_Hf": 1.0}, "Sc": {"effective_coordination_number": 4.45, "oxygen_bond_angstrom": 2.067, "share_of_its_oxygens_on_Si": 0.38, "share_of_its_oxygens_on_Hf": 0.62}}, "Si_O_Si_bridges": 41, "oxygens_on_one_Si": 14, "O_O_bonds": 0}, "structure_from_the_learned_potentials": {"cell_angstrom": [10.5, 10.5, 28.0], "elements": "O Si Si O O Si Si O O Si O O O O O O Si Si O O O O O Si O O O O O Si O O Si Si Si O O O O O Si O Si O O Si O Si O O O O O O Si Si Si O Si O Si O O O O O Si Si Si O O O O O Hf O O O O O Hf O Hf O Hf O O O O Hf O O O O O Hf O Hf Hf O Hf O O Hf Hf O O O O Hf O O Hf O O Hf Hf O Hf Hf O Hf Hf O O O Hf O O O O Hf O Hf O O Hf Hf O O O O O O Sc Ga O O O Ga O O Sc O", "tags": "1000100101101101111100110000111110100111001011001001100111001011001001112222122121212212112222211222212112121122122112121111112121122112221111111111111111", "positions_angstrom": [[1.964, 2.304, 10.926], [0.858, 0.258, 6.757], [0.683, 7.931, 6.409], [0.767, 7.976, 8.04], [8.578, 2.648, 10.849], [5.648, 7.048, 6.664], [1.409, 3.101, 6.822], [5.804, 5.567, 12.419], [6.904, 7.275, 5.612], [4.913, 0.592, 13.295], [0.918, 7.066, 16.75], [8.52, 2.298, 8.285], [6.336, 10.419, 13.754], [4.903, 0.696, 11.671], [2.857, 6.079, 8.129], [1.158, 7.208, 12.784], [1.202, 7.161, 11.189], [5.171, 0.674, 10.077], [10.074, 6.983, 10.871], [1.736, 8.485, 10.359], [10.346, 3.455, 6.564], [1.143, 9.414, 5.875], [1.903, 2.228, 13.573], [9.579, 10.173, 11.421], [4.306, 6.373, 6.008], [8.108, 4.556, 7.063], [7.948, 8.412, 7.696], [8.141, 2.042, 5.812], [0.085, 0.817, 12.015], [7.605, 2.579, 9.576], [8.016, 3.236, 13.442], [2.048, 5.909, 10.614], [5.676, 6.785, 11.389], [8.178, 8.204, 6.076], [3.148, 9.662, 15.037], [1.36, 10.481, 8.28], [1.685, 6.778, 5.882], [3.835, 1.354, 9.364], [5.787, 9.744, 9.49], [1.662, 9.043, 15.062], [8.206, 0.493, 6.365], [6.148, 6.028, 7.812], [8.937, 3.507, 12.146], [6.993, 0.261, 7.46], [0.014, 3.41, 12.37], [0.521, 8.58, 16.131], [1.627, 2.932, 8.409], [8.802, 3.104, 6.888], [10.07, 9.704, 9.936], [5.395, 8.51, 7.393], [6.852, 3.969, 9.314], [8.591, 5.108, 11.825], [4.616, 6.431, 10.197], [9.749, 0.4, 6.879], [2.838, 5.842, 6.535], [2.775, 2.609, 9.569], [8.657, 6.284, 10.657], [7.274, 7.138, 10.81], [6.639, 9.308, 8.129], [1.596, 1.596, 6.189], [1.024, 2.139, 12.221], [2.412, 4.269, 6.25], [5.471, 8.235, 12.058], [6.388, 1.639, 9.8], [9.667, 7.594, 5.886], [8.064, 9.692, 5.37], [3.316, 5.613, 9.641], [0.899, 9.18, 9.13], [7.376, 5.182, 8.38], [8.645, 5.83, 9.128], [3.173, 0.557, 16.017], [3.606, 4.012, 9.671], [4.587, 6.537, 20.818], [4.257, 8.286, 22.629], [3.108, 10.037, 22.203], [7.066, 4.787, 22.583], [9.177, 2.965, 16.395], [9.51, 8.29, 22.626], [7.109, 10.04, 20.623], [7.814, 7.266, 13.524], [0.445, 1.287, 21.097], [3.079, 1.105, 18.72], [5.702, 4.786, 21.105], [8.381, 8.425, 18.287], [3.112, 3.036, 22.201], [1.814, 4.792, 22.579], [3.74, 3.08, 17.313], [7.114, 6.531, 20.621], [5.666, 9.949, 17.159], [7.345, 10.106, 18.33], [4.585, 3.037, 20.81], [4.583, 10.039, 20.818], [9.836, 6.54, 20.813], [1.812, 1.287, 22.569], [9.509, 4.792, 22.63], [4.814, 7.964, 17.283], [3.764, 6.119, 17.665], [8.365, 6.537, 22.206], [5.7, 1.289, 21.108], [9.507, 1.283, 22.625], [8.363, 3.038, 22.211], [9.663, 5.493, 14.723], [1.859, 3.041, 20.617], [1.992, 2.966, 18.368], [3.042, 2.749, 15.086], [7.115, 3.037, 20.625], [3.078, 8.612, 18.156], [9.835, 3.041, 20.821], [0.562, 1.468, 18.648], [1.74, 10.031, 18.555], [9.829, 10.037, 20.808], [7.068, 8.286, 22.575], [10.169, 4.747, 16.461], [1.859, 10.034, 20.616], [1.864, 6.536, 20.617], [5.214, 4.654, 16.737], [7.53, 6.667, 18.492], [4.254, 1.291, 22.629], [9.851, 7.288, 13.704], [3.111, 6.536, 22.204], [4.146, 8.51, 15.522], [4.64, 1.165, 17.446], [1.976, 6.72, 18.449], [6.207, 4.565, 18.777], [6.156, 2.569, 16.938], [7.981, 10.415, 11.329], [0.45, 4.791, 21.102], [8.96, 5.48, 17.813], [1.816, 8.289, 22.573], [9.448, 9.003, 12.573], [6.724, 4.398, 15.393], [8.363, 10.036, 22.205], [7.065, 1.291, 22.584], [7.202, 9.047, 12.614], [6.242, 6.548, 16.909], [4.256, 4.783, 22.624], [0.449, 8.29, 21.098], [5.697, 8.288, 21.105], [0.381, 9.902, 17.084], [5.845, 1.252, 19.066], [1.125, 4.818, 18.746], [3.932, 4.452, 15.19], [8.14, 0.487, 16.559], [5.919, 8.2, 19.02], [7.236, 5.291, 13.701], [9.537, 1.373, 17.41], [8.359, 1.495, 18.86], [0.775, 8.276, 19.107], [1.329, 3.364, 16.467], [7.013, 2.814, 18.726], [4.769, 1.94, 14.224], [3.595, 10.176, 13.586], [7.459, 2.452, 15.346], [9.686, 8.333, 15.313]]}, "structure_after_r2SCAN": {"cell_angstrom": [10.5, 10.5, 28.0], "elements": "O Si Si O O Si Si O O Si O O O O O O Si Si O O O O O Si O O O O O Si O O Si Si Si O O O O O Si O Si O O Si O Si O O O O O O Si Si Si O Si O Si O O O O O Si Si Si O O O O O Hf O O O O O Hf O Hf O Hf O O O O Hf O O O O O Hf O Hf Hf O Hf O O Hf Hf O O O O Hf O O Hf O O Hf Hf O Hf Hf O Hf Hf O O O Hf O O O O Hf O Hf O O Hf Hf O O O O O O Sc Ga O O O Ga O O Sc O", "tags": "1000100101101101111100110000111110100111001011001001100111001011001001112222122121212212112222211222212112121122122112121111112121122112221111111111111111", "positions_angstrom": [[2.029, 2.262, 10.905], [0.858, 0.258, 6.757], [0.683, 7.931, 6.409], [0.767, 7.976, 8.04], [8.579, 2.659, 10.844], [5.648, 7.048, 6.664], [1.409, 3.101, 6.822], [5.849, 5.557, 12.39], [6.904, 7.275, 5.612], [4.95, 0.625, 13.232], [1.02, 7.122, 16.692], [8.52, 2.298, 8.285], [6.349, 10.417, 13.695], [4.912, 0.736, 11.619], [2.857, 6.079, 8.129], [1.214, 7.209, 12.772], [1.243, 7.162, 11.176], [5.181, 0.68, 10.032], [10.11, 6.99, 10.865], [1.755, 8.492, 10.351], [10.346, 3.455, 6.564], [1.143, 9.414, 5.875], [1.928, 2.252, 13.551], [9.602, 10.193, 11.416], [4.306, 6.373, 6.008], [8.108, 4.556, 7.063], [7.948, 8.412, 7.696], [8.141, 2.042, 5.812], [0.099, 0.844, 12.013], [7.61, 2.584, 9.571], [8.13, 3.25, 13.434], [2.083, 5.904, 10.614], [5.694, 6.781, 11.373], [8.178, 8.204, 6.076], [3.214, 9.714, 14.983], [1.36, 10.481, 8.28], [1.685, 6.778, 5.882], [3.862, 1.36, 9.293], [5.799, 9.735, 9.494], [1.728, 9.094, 15.011], [8.206, 0.493, 6.365], [6.148, 6.028, 7.812], [9.0, 3.528, 12.109], [6.993, 0.261, 7.46], [0.085, 3.444, 12.271], [0.595, 8.634, 16.084], [1.627, 2.932, 8.409], [8.802, 3.104, 6.888], [10.078, 9.707, 9.936], [5.395, 8.51, 7.393], [6.852, 3.969, 9.314], [8.631, 5.125, 11.806], [4.648, 6.421, 10.172], [9.749, 0.4, 6.879], [2.838, 5.842, 6.535], [2.801, 2.603, 9.535], [8.688, 6.305, 10.643], [7.31, 7.169, 10.819], [6.639, 9.308, 8.129], [1.596, 1.596, 6.189], [1.071, 2.146, 12.187], [2.412, 4.269, 6.25], [5.478, 8.222, 12.055], [6.413, 1.621, 9.771], [9.667, 7.594, 5.886], [8.064, 9.692, 5.37], [3.338, 5.608, 9.626], [0.899, 9.18, 9.13], [7.376, 5.182, 8.38], [8.642, 5.845, 9.121], [3.266, 0.591, 15.974], [3.627, 4.007, 9.651], [4.724, 6.597, 20.75], [4.394, 8.346, 22.56], [3.245, 10.097, 22.134], [7.203, 4.847, 22.514], [9.291, 3.026, 16.39], [9.647, 8.35, 22.558], [7.245, 10.1, 20.555], [7.868, 7.27, 13.511], [0.582, 1.347, 21.028], [3.19, 1.164, 18.659], [5.838, 4.846, 21.036], [8.487, 8.477, 18.225], [3.248, 3.096, 22.132], [1.95, 4.852, 22.51], [3.861, 3.14, 17.259], [7.251, 6.591, 20.553], [5.781, 10.005, 17.093], [7.456, 10.157, 18.264], [4.721, 3.097, 20.741], [4.72, 10.1, 20.75], [9.972, 6.6, 20.745], [1.949, 1.347, 22.5], [9.646, 4.852, 22.561], [4.924, 8.028, 17.199], [3.876, 6.178, 17.596], [8.501, 6.597, 22.138], [5.836, 1.349, 21.039], [9.644, 1.343, 22.556], [8.5, 3.098, 22.143], [9.757, 5.524, 14.705], [1.996, 3.101, 20.548], [2.112, 3.02, 18.303], [3.122, 2.809, 15.012], [7.252, 3.098, 20.556], [3.194, 8.666, 18.087], [9.972, 3.101, 20.752], [0.679, 1.532, 18.592], [1.865, 10.082, 18.483], [9.966, 10.097, 20.74], [7.205, 8.347, 22.506], [10.29, 4.804, 16.433], [1.996, 10.094, 20.547], [2.0, 6.596, 20.548], [5.305, 4.71, 16.675], [7.621, 6.724, 18.418], [4.39, 1.352, 22.56], [9.911, 7.32, 13.685], [3.248, 6.596, 22.136], [4.228, 8.566, 15.451], [4.748, 1.22, 17.383], [2.094, 6.782, 18.38], [6.329, 4.626, 18.718], [6.263, 2.62, 16.887], [8.003, 10.428, 11.323], [0.587, 4.851, 21.033], [9.051, 5.535, 17.758], [1.953, 8.349, 22.505], [9.494, 9.019, 12.558], [6.832, 4.425, 15.359], [8.499, 10.096, 22.136], [7.202, 1.351, 22.515], [7.223, 9.032, 12.572], [6.345, 6.607, 16.828], [4.392, 4.843, 22.555], [0.586, 8.351, 21.03], [5.834, 8.348, 21.036], [0.476, 9.956, 17.038], [5.959, 1.309, 18.997], [1.228, 4.88, 18.665], [4.025, 4.506, 15.128], [8.261, 0.548, 16.502], [6.026, 8.261, 18.945], [7.299, 5.31, 13.658], [9.659, 1.419, 17.366], [8.476, 1.541, 18.811], [0.899, 8.336, 19.038], [1.444, 3.411, 16.415], [7.137, 2.871, 18.656], [4.823, 1.981, 14.15], [3.617, 10.236, 13.526], [7.598, 2.502, 15.329], [9.751, 8.38, 15.284]]}, "run_times": ["melt and quench of 2 cells with the learned potential PET-MAD, 64 runs (154 atoms): 1,962 to 5,348 s each on 4 vCPUs (AMD EPYC, Intel Xeon).", "r²SCAN relaxation, 128 runs (154 atoms): 89 to 797 s each on 16 vCPUs (AMD EPYC, Intel Xeon).", "HSE06 single point, 4 runs (154 atoms): 390 to 873 s each on 16 vCPUs (AMD EPYC, Intel Xeon)."]}